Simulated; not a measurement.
{"formula": "Sr2Ca6Pd", "space_group": "Fm-3m", "property": "Bader charges", "method": {"name": "r²SCAN, with Bader's analysis of the density", "program": "our DFT code", "known_error": "In our tests on over 100 crystals, our DFT code's and VASP's mean charges of an element differed by 0.01 e in the median, and by about 0.3 e at most, in perchlorates, where our DFT code's match a calculation with all the electrons."}, "notes": ["A Bader charge is not an oxidation state: in a salt it's usually smaller, and in an alloy it also counts how the atoms share the space.", "Our own script averages the atoms' charges, and gives any maximum of the density on a bond between two like atoms of a non-metal or metalloid to those atoms.", "Electrons between the atoms, as in an electride, count as an atom's unless the density has a maximum there.", "The remaining notes are on the crystal's structure and ground state.", "r²SCAN can give a metal moments that are too large, or that the real one lacks, and can choose the wrong order."], "values": {"mean_charges_e": {"Sr": 0.76, "Ca": 0.3, "Pd": -3.31}, "mean_basin_volumes_Å3": {"Sr": 36.1, "Ca": 39.8, "Pd": 66.5}}, "structure": {"cell": {"a": 11.473}, "sites": [["Sr", "8c", 0.25, 0.25, 0.25], ["Ca", "24e", 0.2486, 0, 0], ["Pd", "4a", 0, 0, 0]], "relaxed_in": "r²SCAN", "starting_structure": "a calculated one from the Alexandria database"}, "ground_state": {"method": "r²SCAN", "program": "our DFT code", "energy_above_hull_meV_per_atom": 15, "magnetic_order": "ferromagnetic"}, "run_times": {"this_property": ["Our DFT code, r²SCAN single point with Bader charges (9 atoms, 6×6×6 k-mesh, spin-polarised): 53 s on 4 vCPUs (AMD EPYC)."]}}